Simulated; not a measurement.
{"formula": "HgCd3O4", "space_group": "Pmn2_1", "property": "phonon spectrum", "method": {"name": "harmonic phonons by finite displacements in r²SCAN", "program": "The DFT code for the forces and phonopy 4.13 for the interpolation, with our own scripts for the force constants and sums", "known_error": "In our tests on crystals that r²SCAN makes metals without moments, the entropy at 298 K was typically 2% from the measured one and at worst 13% too low (13 crystals), the highest optical frequency at Γ, without any longitudinal shift, typically 4% and at worst 14% (14), and the zone's boundary wasn't tested."}, "notes": ["The force constants are from frozen waves at 8 distinct wavevectors, on a superlattice that is at least 11 Å across. The softest waves were calculated again with more k-points.", "The electrons are smeared by 0.15 eV, which weakens any anomaly that comes from the Fermi surface.", "The sums over the modes are given whether or not the crystal survives to each temperature, and leave out anharmonicity, thermal expansion and the electrons' part.", "The k-points can move a metal's low modes far: in our tests a denser mesh raised one by half in one metal, and made a large imaginary one real in another.", "An instability that the Fermi surface causes between the calculated wavevectors could be missed, as could a weak one to a uniform strain.", "The Debye temperature is that of a Debye spectrum with the same mean frequency, and can lie far from the usual one, which rests on the sound waves.", "The dispersion's lines are in the reciprocal axes of the conventional cell, and run from Γ up to the wave that doubles the primitive cell. A point with * is interpolated, which is least sure for the lowest branches, and can make a real mode imaginary.", "Wavevectors q are in the reciprocal axes of the conventional cell.", "The values leave out spin–orbit coupling."], "caution": "Some of these results are doubtful; see the notes after them.", "values": {"has_imaginary_modes": false, "highest_frequency_cm-1": 486, "optical_frequencies_at_gamma_cm-1": [29, 40, 50, 50, 51, 60, 66, 70, 71, 73, 78, 97, 97, 99, 135, 147, 147, 152, 157, 157, 166, 266, 290, 315, 317, 327, 336, 350, 356, 358, 385, 392, 393, 402, 406, 411, 420, 428, 432, 434, 453, 458, 467, 470, 470], "frequencies_at_zone_boundary_cm-1": {"q = (0, 1/2, 0)": [17, 26, 29, 37, 37, 38, 52, 53, 58, 63, 73, 78, 81, 89, 99, 99, 105, 110, 143, 146, 151, 155, 160, 169, 277, 282, 323, 323, 334, 347, 355, 368, 387, 392, 393, 402, 402, 403, 406, 421, 422, 433, 451, 458, 466, 466, 472, 473], "q = (1/2, 0, 0)": [28, 28, 33, 33, 49, 49, 62, 62, 68, 68, 82, 82, 86, 86, 95, 95, 102, 102, 146, 146, 148, 148, 159, 159, 277, 277, 328, 328, 342, 342, 371, 371, 381, 381, 403, 403, 410, 410, 421, 421, 436, 436, 449, 449, 463, 463, 466, 466], "q = (0, 0, 1/2)": [31, 31, 32, 32, 39, 39, 43, 43, 46, 46, 55, 55, 73, 73, 85, 85, 104, 104, 156, 156, 164, 164, 170, 170, 303, 303, 324, 324, 327, 327, 365, 365, 367, 367, 401, 401, 407, 407, 418, 418, 423, 423, 448, 448, 468, 468, 471, 471], "q = (0, 1/2, 1/2)": [32, 32, 37, 37, 43, 43, 52, 52, 55, 55, 59, 59, 63, 63, 64, 64, 129, 129, 140, 140, 164, 164, 172, 172, 301, 301, 332, 332, 340, 340, 365, 365, 371, 371, 396, 396, 396, 396, 408, 408, 436, 436, 455, 455, 468, 468, 472, 472], "q = (1/2, 0, 1/2)": [33, 33, 35, 35, 43, 43, 47, 47, 57, 57, 60, 60, 82, 82, 88, 88, 120, 120, 133, 133, 162, 162, 168, 168, 297, 297, 329, 329, 341, 341, 364, 364, 370, 370, 391, 391, 421, 421, 426, 426, 434, 434, 451, 451, 457, 457, 469, 469], "q = (1/2, 1/2, 0)": [34, 34, 40, 40, 44, 44, 52, 52, 67, 67, 77, 77, 94, 94, 99, 99, 121, 121, 134, 134, 152, 152, 154, 154, 282, 282, 324, 324, 345, 345, 377, 377, 383, 383, 401, 401, 404, 404, 418, 418, 430, 430, 450, 450, 466, 466, 472, 472], "q = (1/2, 1/2, 1/2)": [37, 37, 40, 40, 43, 43, 53, 53, 59, 59, 61, 61, 70, 70, 73, 73, 144, 144, 145, 145, 150, 150, 159, 159, 297, 297, 335, 335, 347, 347, 360, 360, 382, 382, 388, 388, 404, 404, 412, 412, 437, 437, 462, 462, 464, 464, 466, 466]}, "dispersion_cm-1": {"(ζ, 0, 0)": {"ζ = 0": [0, 0, 0, 29, 40, 50, 50, 51, 60, 66, 70, 71, 73, 78, 97, 97, 99, 135, 147, 147, 152, 157, 157, 166, 266, 290, 315, 317, 327, 336, 350, 356, 358, 385, 392, 393, 402, 406, 411, 420, 428, 432, 434, 453, 458, 467, 470, 470], "ζ = 1/4*": [13, 14, 38, 40, 43, 46, 51, 62, 67, 68, 68, 71, 80, 82, 93, 96, 102, 125, 146, 147, 150, 153, 157, 164, 269, 286, 319, 334, 334, 349, 356, 364, 368, 384, 396, 399, 402, 409, 414, 418, 428, 432, 442, 446, 456, 464, 469, 482], "ζ = 1/2": [28, 28, 33, 33, 49, 49, 62, 62, 68, 68, 82, 82, 86, 86, 95, 95, 102, 102, 146, 146, 148, 148, 159, 159, 277, 277, 328, 328, 342, 342, 371, 371, 381, 381, 403, 403, 410, 410, 421, 421, 436, 436, 449, 449, 463, 463, 466, 466]}, "(0, ζ, 0)": {"ζ = 0": [0, 0, 0, 29, 40, 50, 50, 51, 60, 66, 70, 71, 73, 78, 97, 97, 99, 135, 147, 147, 152, 157, 157, 166, 266, 290, 315, 317, 327, 336, 350, 356, 358, 385, 392, 393, 402, 406, 411, 420, 428, 432, 434, 453, 458, 467, 470, 470], "ζ = 1/4*": [13, 14, 29, 35, 44, 49, 50, 53, 61, 66, 69, 71, 75, 80, 86, 100, 100, 137, 139, 146, 155, 156, 156, 166, 269, 288, 320, 328, 331, 345, 357, 362, 377, 386, 393, 396, 397, 404, 411, 414, 417, 427, 442, 458, 459, 463, 472, 485], "ζ = 1/2": [17, 26, 29, 37, 37, 38, 52, 53, 58, 63, 73, 78, 81, 89, 99, 99, 105, 110, 143, 146, 151, 155, 160, 169, 277, 282, 323, 323, 334, 347, 355, 368, 387, 392, 393, 402, 402, 403, 406, 421, 422, 433, 451, 458, 466, 466, 472, 473]}, "(0, 0, ζ)": {"ζ = 0": [0, 0, 0, 29, 40, 50, 50, 51, 60, 66, 70, 71, 73, 78, 97, 97, 99, 135, 147, 147, 152, 157, 157, 166, 266, 290, 315, 317, 327, 336, 350, 356, 358, 385, 392, 393, 402, 406, 411, 420, 428, 432, 434, 453, 458, 467, 470, 470], "ζ = 1/4*": [20, 20, 33, 39, 40, 48, 50, 52, 53, 54, 61, 62, 74, 77, 79, 83, 93, 134, 146, 156, 157, 161, 162, 170, 291, 308, 319, 320, 326, 333, 352, 354, 360, 376, 384, 395, 404, 409, 418, 419, 430, 430, 441, 452, 463, 468, 469, 472], "ζ = 1/2": [31, 31, 32, 32, 39, 39, 43, 43, 46, 46, 55, 55, 73, 73, 85, 85, 104, 104, 156, 156, 164, 164, 170, 170, 303, 303, 324, 324, 327, 327, 365, 365, 367, 367, 401, 401, 407, 407, 418, 418, 423, 423, 448, 448, 468, 468, 471, 471]}}, "density_of_states": {"bin_width_cm-1": 25, "percent_of_modes": [1, 13, 12, 8, 2, 5, 9, 0, 0, 0, 0, 3, 1, 8, 6, 7, 9, 5, 10, 1]}, "mean_frequency_cm-1": 240, "mean_frequency_by_element_cm-1": {"Hg": 66, "Cd": 118, "O": 376}, "debye_temperature_of_the_mean_frequency_K": 461, "widest_gap_cm-1": 93, "branch_groups": [{"branches": 24, "range_cm-1": [0, 173], "kinetic_energy_percent": {"Cd": 70, "Hg": 24}}, {"branches": 24, "range_cm-1": [266, 486], "kinetic_energy_percent": {"O": 94}}], "zero_point_energy_meV_per_atom": 44.7, "vibrational_free_energy_meV_per_atom": {"50 K": 43, "100 K": 38, "200 K": 19, "298 K": -9, "600 K": -136, "1000 K": -363}, "vibrational_entropy_J_per_K_mol_atoms": {"50 K": 6.1, "100 K": 13.0, "200 K": 23.7, "298 K": 31.8, "600 K": 47.9, "1000 K": 60.3}, "isochoric_heat_capacity_J_per_K_mol_atoms": {"50 K": 7.8, "100 K": 12.3, "200 K": 18.6, "298 K": 21.5, "600 K": 24.0, "1000 K": 24.6}, "isochoric_specific_heat_at_298_K_J_per_g_K": 0.286, "mean_on_site_force_constant_N_per_m": {"Hg": 92, "Cd": 143, "O": 141}, "rms_displacement_along_one_axis_at_298_K_Å": {"Hg": 0.147, "Cd": 0.125, "O": 0.124}, "rms_displacement_along_one_axis_at_0_K_Å": {"Hg": 0.043, "Cd": 0.044, "O": 0.061}, "rms_displacement_by_axis_at_298_K_Å": {"Hg": {"a": 0.152, "b": 0.152, "c": 0.135}, "Cd": {"a": 0.121, "b": 0.122, "c": 0.133}, "O": {"a": 0.121, "b": 0.121, "c": 0.13}}}, "structure": {"cell": {"a": 7.36, "b": 6.37, "c": 5.66}, "sites": [["Hg", "2a", 0, 0.1674, 0], ["Cd", "2a", 0, 0.835, 0.4926], ["Cd", "4b", 0.2489, 0.3326, 0.4929], ["O", "2a", 0, 0.1661, 0.589], ["O", "2a", 0, 0.8243, 0.1002], ["O", "4b", 0.2434, 0.6626, 0.6007]], "relaxed_in": "r²SCAN", "starting_structure": "a calculated one from the Alexandria database"}, "ground_state": {"method": "r²SCAN", "program": "dft", "energy_above_hull_meV_per_atom": 113, "magnetic_order": "none"}, "notes_on_the_results": {"notes": ["The zone's boundary is listed only where a wave doubles the cell. The softest mode there has 58% of its kinetic energy on Hg and 35% on Cd, and moves the atoms mostly along a. Hg moves furthest.", "It's calculated as a metal, without LO–TO splitting, so if the real crystal has a gap, the top of each band of modes may be too low.", "The remaining notes are on the crystal's structure and ground state.", "The ground state's bands, in r²SCAN, touch or overlap only slightly, and that functional can close a real gap."]}, "run_times": {"this_property": ["r²SCAN single point (16 atoms, 192 k-points): 62 s on 4 vCPUs (AMD EPYC).", "r²SCAN single point, 137 runs: from 20 s (16 atoms, 192 k-points) to 2.4 min (32 atoms, 192 k-points) on 16 vCPUs, summing to 2.3 h.", "phonopy, phonon spectrum and thermal properties from given force constants (16 atoms): 2 s on 4 vCPUs (Intel Xeon).", "phonopy, phonon density of states from given force constants (16 atoms): 1 s on 4 vCPUs (Intel Xeon).", "phonopy, phonon dispersion from given force constants (16 atoms): 1 s on 4 vCPUs (Intel Xeon).", "Together these used 37 vCPU-hours."]}}